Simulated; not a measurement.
{"fragment": "CH2N(CH2)NH2", "formula": "C2H6N2", "face": "Cu(111)", "about": "Part of a network of reactions for the thermal atomic layer deposition of Cu on itself. The slab was cut from the crystal at rev-vdW-DF2's lattice (a = 3.608 Å), and is 6.2 Å thick, with its lowest 50% of atoms held. In rev-vdW-DF2's tests of this slab with Cl, CO and an adatom, a finer k-mesh than the energies' moved an energy of adsorption by up to 0.02 eV (1.4%), a wider cell (where the site was the same) by 0.03 eV (2.2%), and more held layers by 0.04 eV (3.0%), where the percentages are of those energies' mean size.", "method": "Plane-wave PAW DFT. rev-vdW-DF2 made the structures and vibrations, from starts that learned potentials proposed, and r²SCAN+rVV10, optB88-vdW and RPBE are single points on those structures. optB88-vdW is close kin to rev-vdW-DF2, so their agreement shows little, and RPBE has no dispersion, so it binds large fragments too weakly. A star marks what is adsorbed. Each fragment is alone in its cell on a clean face, where a film that grows is crowded and rough. Energies are electronic, with no zero-point energy unless they say so. The slab is Cu64, with its lowest 32 atoms held, in a cell of 0.90 nm² by 22.5 Å, with a dipole correction. Its k-mesh is 2×2 shifted for structures and 4×4 shifted for energies, which are extrapolated from a Gaussian smearing of 0.2 eV. Each energy had a search for lower electronic states. rev-vdW-DF2's also tested for a magnet, and the other methods have spin only where it found one. Free molecules and solids were relaxed in rev-vdW-DF2 too, in cells and meshes of their own, and each method has one cutoff for them and the slab. Atoms count as bonded within 1.22 times the sum of their covalent radii plus 0.1 Å, and hollows of different stacking aren't told apart. Wavenumbers are with the slab held still, so by the reduced mass the stretch of a bond to one of its atoms is too low, by up to about half where that atom is much the lighter.", "search": "The learned potential PET-MAD relaxed 112 starts, which were made by docking it at random sites. It then tried 64 changes to the lowest. Another learned potential relaxed 144 more starts. DFT relaxed 2 of the proposed structures.", "known_errors": ["Against 9 binding energies of H, O and small molecules on Ru, Rh and Ir, derived from measurements, the mean absolute error was 0.33 eV (29% of the mean size) in rev-vdW-DF2, 0.49 (43%) in r²SCAN+rVV10, 0.33 (29%) in optB88-vdW and 0.29 (25%) in RPBE. In rev-vdW-DF2, all of them were too strong. RPBE's error is mostly that of NH₃ and two alkanes, which it binds too weakly or not at all. In rev-vdW-DF2, 7 differences between them of over 0.2 eV (0.61 on average) were 25% off, and 100% had the right sign. So rev-vdW-DF2 missed our pass mark (0.2 eV and 25%, with differences under 50% off and 85% right in sign). Trends between faces are barely tested. No measured case had a halogen, a precursor or a large ligand, or was on Mo or a compound.", "A random 75 early fragments were searched again, about three times as hard and from another seed. In rev-vdW-DF2 that found a state over 0.1 eV lower (3% of a mean formation energy) in 6 of them, by at most 0.8 eV. The larger ones among them had had about 50 to 65 starts on PET-MAD, where later ones have 112."], "first_starts_that_became_something_else_on_PET-MAD": {"cyclo[CH2CH2N(NH2)]*": 2}, "formation_energy_eV": {"reaction": "2 CH4(g) + 2 NH3(g) → CH2N(CH2)NH2* + 4 H2(g)", "rev-vdW-DF2": 3.95, "r²SCAN+rVV10": 4.13, "optB88-vdW": 3.9, "RPBE": 5.58, "range": "1.68 eV, 38% of their mean size (0.23 eV without RPBE)", "signs": "agree"}, "in_rev-vdW-DF2": {"bonded": "C to 1 Cu (×2); N to 1 Cu", "bonds_to_the_slab_Å": {"C1–Cu(s)": [2.08], "C5–Cu(s)": [2.08], "N8–Cu(s)": [2.13]}, "own_bonds_Å": {"C1–N4": 1.42, "N4–C5": 1.42, "N4–N8": 1.43}, "bader_charge_e": -0.12, "bader_charges_e": {"C1": 0.2, "N4": -0.73, "C5": 0.2, "N8": -0.66}, "work_function_eV": {"clean": 5.02, "with_it": 3.86}, "d_band_centre_of_the_bonded_atoms_when_clean_eV": -2.44, "largest_move_of_a_slab_atom_Å": 0.16, "wavenumbers_cm-1": "92 100 103 245 326 342 419 420 498 509 627 678 803 862 930 1010 1075 1079 1134 1282 1381 1411 1432 1582 2987 2990 3066 3068 3324 3412", "poses_and_their_eV_above_it_on_the_structures_mesh": [["C to 1 Cu (×2); N to 1 Cu", 0.0], ["C to 1 Cu (×2)", 0.14]], "structure_Å": "C1 0.00 0.00 2.20; H2 -0.90 0.51 2.55; H3 0.90 0.47 2.61; N4 -0.06 -1.37 2.53; C5 -1.22 -2.11 2.20; H6 -2.11 -1.58 2.55; H7 -1.18 -3.13 2.61; N8 1.14 -2.07 2.19; H9 1.93 -1.56 2.61; H10 1.10 -3.00 2.61; Cu(s) 0.05 0.14 0.12; Cu(s) -1.32 -2.23 0.12; Cu(s) 1.36 -2.20 0.07"}, "run_times": ["a search for a fragment's poses with the learned potential PET-MAD (74 atoms): 316 s on 16 vCPUs (AMD EPYC).", "relaxations with a learned potential, and not DFT (74 atoms): 22 s on one shared H100.", "rev-vdW-DF2 relaxation of a slab, 3 runs (64 to 74 atoms): 33 to 343 s each on 16 vCPUs (AMD EPYC, Intel Xeon).", "rev-vdW-DF2 single point on a slab, with a search for lower electronic states, 3 runs (64 to 74 atoms): 61 to 556 s each on 16 vCPUs (AMD EPYC, Intel Xeon).", "r²SCAN+rVV10 single point on a slab, with a search for lower electronic states, 2 runs (64 to 74 atoms): 156 to 391 s each on 16 vCPUs (AMD EPYC).", "optB88-vdW single point on a slab, with a search for lower electronic states, 2 runs (64 to 74 atoms): 51 to 109 s each on 16 vCPUs (AMD EPYC, Intel Xeon).", "RPBE single point on a slab, with a search for lower electronic states, 2 runs (64 to 74 atoms): 42 to 44 s each on 16 vCPUs (AMD EPYC).", "rev-vdW-DF2 force constants of an adsorbate by finite differences in the DFT code, 2 runs (74 atoms): 420 to 541 s each on 16 vCPUs (AMD EPYC)."]}